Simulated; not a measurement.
{"formula": "ScMn6Ge6", "space_group": "P6/mmm", "property": "Raman spectrum", "method": {"name": "harmonic modes at Γ, from force constants by displacements in r²SCAN", "program": "The DFT code, with our own scripts for the modes and their symmetries", "known_error": "In our tests on 8 metals, half of 23 measured Raman lines were met within 2.1%, but three were 13 to 15% off."}, "notes": ["Only a few kinds of bond are examined in naming a mode's motion, so it may also stretch others.", "The lines' areas aren't calculated.", "Scattering by magnons is left out.", "The k-points can move a metal's low modes far: in our tests a denser mesh raised one by half in one metal, and made a large imaginary one real in another.", "The remaining notes are on the crystal's structure and ground state.", "r²SCAN can give a metal moments that are too large, or that the real one lacks, and can choose the wrong order."], "caution": "Some of these results are doubtful; see the notes after them.", "values": {"lines_allowed_by_symmetry": 8, "strongest_line_cm-1": null, "strongest_line_percent_of_area": null, "strongest_line_efficiency_1e-9_per_cm_per_sr": null, "total_efficiency_1e-9_per_cm_per_sr": null, "lines": [{"frequency_cm-1": 120, "symmetry": "E2g", "kinetic_energy_and_motion": "Ge 82%, Mn 18%; stretches Ge–Ge"}, {"frequency_cm-1": 124, "symmetry": "E1g", "kinetic_energy_and_motion": "Ge 51%, Mn 49%"}, {"frequency_cm-1": 162, "symmetry": "E2g", "kinetic_energy_and_motion": "Ge 98%; stretches Ge–Ge"}, {"frequency_cm-1": 184, "symmetry": "E1g", "kinetic_energy_and_motion": "Mn 53%, Ge 47%; stretches Mn–Ge"}, {"frequency_cm-1": 215, "symmetry": "A1g", "kinetic_energy_and_motion": "Ge 94%; stretches Ge–Ge"}, {"frequency_cm-1": 248, "symmetry": "A1g", "kinetic_energy_and_motion": "Mn 94%; stretches Mn–Ge"}, {"frequency_cm-1": 281, "symmetry": "E1g", "kinetic_energy_and_motion": "Mn 98%"}, {"frequency_cm-1": 283, "symmetry": "E2g", "kinetic_energy_and_motion": "Mn 80%, Ge 20%; stretches Mn–Ge"}], "optical_modes_by_where_symmetry_allows_them": {"Raman": "2A1g + 3E1g + 3E2g", "infrared": "4A2u + 5E1u", "neither Raman nor infrared": "3B1g + B1u + B2g + B2u + E2u"}}, "structure": {"cell": {"a": 5.125, "c": 8.086}, "sites": [["Sc", "1a", 0, 0, 0], ["Mn", "6i", 0.5, 0, 0.2502], ["Ge", "2c", "1/3", "2/3", 0], ["Ge", "2d", "1/3", "2/3", 0.5], ["Ge", "2e", 0, 0, 0.3388]], "relaxed_in": "r²SCAN", "starting_structure": "a measured one from the Crystallography Open Database"}, "ground_state": {"method": "r²SCAN", "program": "dft", "energy_above_hull_meV_per_atom": 3, "magnetic_order": "antiferromagnetic"}, "notes_on_the_results": {"notes": ["In r²SCAN the crystal has no gap, so any laser would be in resonance.", "A separate calculation of its harmonic spectrum, by frozen waves, found no imaginary mode at its own wavevectors."]}, "run_times": {"this_property": ["r²SCAN finite-difference Γ-point phonons with their ground state (26 atoms, 300 k-points, spin-polarised): 68 min on 16 vCPUs (AMD EPYC)."]}}